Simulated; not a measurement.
{"formula": "As2Se3", "space_group": "C2/m", "property": "vacancy", "of": {"defect": "Se vacancy", "charge": 0}, "method": {"name": "r²SCAN+rVV10 supercell, relaxed in a fixed cell", "program": "dft", "known_error": "In 25 pure metals the vacancy's energy was 0.3 eV from the measured one on average and up to 1.1 eV off, and five vacancies other than O's in compounds with a gap were 0.2 to 1.1 eV too low; no alloy or metallic compound was checked, and of magnetic compounds only two oxides, whose O vacancies were 0.3 and 0.9 eV too high."}, "notes": ["Only the neutral defect was calculated, though in a crystal with a gap a charged one may cost less.", "An element's sites are numbered in the order in which the structure lists them.", "The remaining notes are on the crystal's structure and ground state.", "The measured crystal that matches it was made under high pressure, and may be only metastable at normal pressure.", "A real form can lie above another if it is made at high pressure or temperature. DFT can also misrank two forms, as r²SCAN puts rutile above anatase, and hcp Co above bcc."], "caution": "The crystal's structure or ground state is in some doubt; see the notes after the results.", "values": {"formation_energy_with_its_atom_put_in_its_element_eV": null, "element_as": null, "change_of_net_moment_muB": null}, "structure": {"cell": {"a": 13.679, "b": 3.734, "c": 9.503, "beta": 94.74}, "sites": [["As", "4i", 0.1154, 0, 0.4328], ["As", "4i", 0.2955, 0, 0.8623], ["Se", "4i", 0.1309, 0, 0.9661], ["Se", "4i", 0.2728, 0, 0.3346], ["Se", "4i", 0.4665, 0, 0.7111]], "relaxed_in": "r²SCAN+rVV10", "starting_structure": "a measured one from the Crystallography Open Database"}, "ground_state": {"method": "r²SCAN+rVV10", "program": "dft", "energy_above_hull_meV_per_atom": 14, "magnetic_order": "none"}, "notes_on_the_results": {"notes": ["Its energy isn't settled. Of the 39 atoms over 5.1 Å away, it moves 1 by more than the 0.5 Å that is allowed. The largest such move is As's 0.78 Å, so the supercell may be too small for it, or the crystal unstable. In a supercell of 60 atoms that repeats every 11.2 Å, the calculation gave 1.00 eV for the vacancy on Se2, against trigonal Se (space group P3_121). A lone vacancy's energy in this crystal may be very different, so nothing here counts as a value. A learned potential (PET-OMat) gave DFT its first guess.", "The remaining notes are on the crystal's structure and ground state.", "The crystal lies 14 meV per atom above another structure of this formula, a measured one (COD 9011471) in space group P2_1/c, whose strongest bonds, judged by their lengths, form layers.", "At its size, the gap in r²SCAN+rVV10 is typically 20 to 40% too narrow, by our tests, and can be under half the real one."]}, "run_times": {"this_property": ["The learned potential PET-OMat, relaxations of a supercell with a vacancy (59 atoms, 3 defect positions): 97 s on 16 vCPUs (AMD EPYC).", "r²SCAN+rVV10 relaxation in a fixed cell, 8 runs (8 k-points): from 63 s (59 atoms, 6 steps) to 2.0 min (59 atoms, 10 steps) on 16 vCPUs (AMD EPYC), summing to 11 min.", "r²SCAN+rVV10 single point, 19 runs: from 9 s (10 atoms, 180 k-points) to 2.1 min (59 atoms, 8 k-points, spin-polarised) on 16 vCPUs (AMD EPYC), summing to 20 min.", "r²SCAN+rVV10 single point (10 atoms, 48 k-points): 8 s on 4 vCPUs (AMD EPYC).", "Together these used 8.6 vCPU-hours.", "Its runs, timed or not, include those on the perfect crystal, but not any shared ones behind its element's energy."]}}